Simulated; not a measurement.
{"formula": "Ac2O2Te", "space_group": "I4/mmm", "property": "band gap", "method": {"name": "HSE06, without phonons or spin–orbit coupling, but for the values that name the coupling", "program": "dft", "known_error": "In our tests on 150 semiconductors to which it gave 1 to 4 eV, HSE06 missed the measured gap by 0.3 eV on average, and was up to about 1 eV too narrow in ionic ones."}, "notes": ["HSE06's band edges were sought on its k-mesh, at points where the ground state's bands lie at or near their edges, and where its own levels pointed to a narrower gap. So a place that symmetry doesn't fix is usually taken from those bands, and is only rough.", "The change that spin–orbit coupling makes to the gap is from HSE06 made self-consistent with it.", "In our tests on 16 gaps under 4 eV, HSE06 with the coupling was 0.2 eV narrower than measured on average, and it can be 1 eV narrower in an ionic crystal.", "Coordinates of k are in the reciprocal axes of the conventional cell."], "structure": {"cell": {"a": 4.258, "c": 13.64}, "sites": [["Ac", "4e", 0, 0, 0.3426], ["O", "4d", 0, 0.5, 0.25], ["Te", "2a", 0, 0, 0]], "relaxed_in": "r²SCAN", "starting_structure": "a calculated one from the Alexandria database"}, "values": {"band_gap_eV": 2.94, "gap_type": "indirect", "valence_top_at": "near k = (0.33, 0, 0)", "conduction_bottom_at": "zone-boundary point k = (0, 0, 1)", "least_direct_gap_eV": 3.07, "least_direct_gap_at": "zone-boundary point k = (0, 0, 1)", "band_gap_with_spin_orbit_eV": 2.63, "least_direct_gap_with_spin_orbit_eV": 2.69}, "ground_state": {"method": "r²SCAN", "program": "dft", "energy_above_hull_meV_per_atom": 0, "band_gap_eV": 2.65, "band_gap_with_spin_orbit_eV": 2.37, "magnetic_order": "none"}, "run_times": {"this_property": ["HSE06 single point with band energies, 2 runs (5 atoms): 9 s (32 k-points, bands at 1 k-point) and 12 s (72 k-points, bands at 4 k-points) on 16 vCPUs (AMD EPYC).", "HSE06+SOC single point with band energies (5 atoms, 32 k-points, bands at 1 k-point): 2.1 min on 32 vCPUs (AMD EPYC).", "Together these used 74 vCPU-minutes."]}}